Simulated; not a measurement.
{"formula": "Ba5WN5", "space_group": "C2/m", "property": "electric field gradients and quadrupole couplings", "method": {"name": "r²SCAN+rVV10", "program": "dft", "known_error": "In our tests on 74 crystals, 83 quadrupole couplings of various elements lay typically 10% from the measured ones, and within 25% four times in five, though small ones can be far off."}, "notes": ["The gradients are for atoms at rest. Vzz is the tensor's principal value of largest size. A coupling is the size of eQVzz/h, for the isotope's tabulated quadrupole moment Q (Stone, IAEA, INDC(NDS)-0833, 2021). A site's number counts its element's sites in the structure's order.", "Spin–orbit coupling is left out, which can move the gradients at and beside W. In our tests it moved some heavy elements' by next to nothing, and Bi's in Bi₂Se₃ by over half.", "We haven't compared a gradient at W with measurement, so the known error doesn't cover it."], "caution": "The crystal's structure or ground state is in some doubt; see the notes after the results.", "structure": {"cell": {"a": 10.713, "b": 12.099, "c": 9.423, "beta": 111.06}, "sites": [["Ba", "4i", 0.0804, 0, 0.2054], ["Ba", "4i", 0.3322, 0, 0.0063], ["Ba", "4i", 0.3906, 0, 0.6176], ["Ba", "8j", 0.1689, 0.2685, 0.7493], ["W", "4g", 0, 0.2427, 0], ["N", "4i", 0.3458, 0, 0.3092], ["N", "8j", 0.0636, 0.3312, 0.174], ["N", "8j", 0.1361, 0.15, 0.99]], "relaxed_in": "r²SCAN+rVV10", "starting_structure": "a guess, made by putting other elements into another crystal's structure, and relaxing or resizing it with learned potentials"}, "values": {"sites": {"Ba1": {"Vzz_1e21_V_per_m2": -16.2, "asymmetry": 0.27, "isotope": "137Ba", "quadrupole_coupling_size_MHz": 92.6, "highest_NQR_line_MHz": 46.8}, "Ba2": {"Vzz_1e21_V_per_m2": 9.85, "asymmetry": 0.1, "isotope": "137Ba", "quadrupole_coupling_size_MHz": 56.2, "highest_NQR_line_MHz": 28.2}, "Ba3": {"Vzz_1e21_V_per_m2": -15.7, "asymmetry": 0.09, "isotope": "137Ba", "quadrupole_coupling_size_MHz": 89.5, "highest_NQR_line_MHz": 44.8}, "Ba4": {"Vzz_1e21_V_per_m2": -9.11, "asymmetry": 0.73, "isotope": "137Ba", "quadrupole_coupling_size_MHz": 52.0, "highest_NQR_line_MHz": 28.2}, "W": {"Vzz_1e21_V_per_m2": 3.72, "asymmetry": 0.42}, "N1": {"Vzz_1e21_V_per_m2": -1.69, "asymmetry": 0.75, "Vzz_axis": "towards a neighbouring Ba", "isotope": "14N", "quadrupole_coupling_size_MHz": 0.835, "highest_NQR_line_MHz": 0.784}, "N2": {"Vzz_1e21_V_per_m2": -2.76, "asymmetry": 0.19, "Vzz_axis": "towards a neighbouring W", "isotope": "14N", "quadrupole_coupling_size_MHz": 1.37, "highest_NQR_line_MHz": 1.09}, "N3": {"Vzz_1e21_V_per_m2": -2.03, "asymmetry": 0.08, "Vzz_axis": "towards a neighbouring W", "isotope": "14N", "quadrupole_coupling_size_MHz": 1.0, "highest_NQR_line_MHz": 0.773}}}, "ground_state": {"method": "r²SCAN+rVV10", "program": "dft", "energy_above_hull_meV_per_atom": 3, "magnetic_order": "none"}, "notes_on_the_results": {"notes": ["By Löwdin's projections, N1's p orbital along the axis of Vzz holds 1.41 electrons, and the two across it 1.36 each on average; N2's p orbital along the axis of Vzz holds 1.40 electrons, and the two across it 1.37 each on average; N3's p orbital along the axis of Vzz holds 1.38 electrons, and the two across it 1.37 each on average. These counts move charge from anions to cations, so they compare only between sites with like neighbours, and to about 0.03 electron. In our tests an imbalance of under 0.2 electron followed the gradient poorly.", "The remaining notes are on the crystal's structure and ground state.", "In r²SCAN+rVV10, a gap as narrow as this crystal's is often half the real one, or less."]}, "run_times": {"this_property": ["r²SCAN+rVV10 single point with electric field gradients (22 atoms, 84 k-points): 21 s on 16 vCPUs (AMD EPYC).", "r²SCAN+rVV10 single point (22 atoms, 84 k-points): 25 s on 16 vCPUs (AMD EPYC).", "Together these used 12 vCPU-minutes."]}}